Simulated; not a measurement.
{"formula": "Sr6N3BrF2", "space_group": "P-3m1", "property": "orbital make-up of the electronic states", "method": {"name": "r²SCAN, with Löwdin's projections of the states", "program": "our DFT code", "known_error": "In our tests on 61 crystals, our DFT code and VASP agreed within 0.05 eV on a centre and 1 point on a share nine times in ten, but another choice of orbitals often changes a share by 10 to 60% of itself, and typically moves a centre by 0.1 eV, or by 0.3 for an early metal's d and 0.7 for a metal's p."}, "notes": ["Our DFT code projects the states on free atoms' orbitals, made orthogonal by Löwdin's method, and our own script averages over energy, so counts and shares are approximate.", "A shell's centre is the mean energy of the middle 80% of its filled states, over all its element's atoms, and its marks are the means around their 10% and 90% points. Its count includes its share of the bonds, so a formally empty shell has one too.", "What a shell has below the lowest energy that is counted, as in the 2s bands of N, O and F, is left out, so its count can be short.", "Energies are from the valence-band top, and states are counted down to −12 eV. A shell may have gaps between its marks, so its centre is a mean and needn't be a level. Weight in a distant band can pull a mark far out, and the centre too.", "The shares of the highest filled and the lowest empty state are means over any states that are degenerate with them. Those within 0.3 eV can differ, since a flatter band nearby can outweigh that state.", "The empty d shell of Sr is projected on for the shares, and not for the counts.", "The d shell of Sr is wide enough to take in part of the neighbours' states, so its weight in the filled states can be too high.", "These states are calculated without spin–orbit coupling, which would split Br 4p.", "The remaining notes are on the crystal's structure and ground state.", "The gap in r²SCAN is typically 20 to 30% too narrow, by our tests."], "caution": "Some of these results are doubtful; see the notes after them.", "values": {"filled_shells": {"N 2p": {"electrons_per_atom": 4.9, "centre_eV": -0.34, "lower_mark_eV": -0.8, "upper_mark_eV": -0.1}, "Br 4p": {"electrons_per_atom": 5.7, "centre_eV": -4.11, "lower_mark_eV": -4.9, "upper_mark_eV": -3.1}, "F 2p": {"electrons_per_atom": 5.8, "centre_eV": -6.01, "lower_mark_eV": -6.2, "upper_mark_eV": -5.9}}, "shares_within_0.3_eV_of_the_valence_band_top_percent": {"N 2p": 75, "Sr 4d": 21, "the rest": 4}, "shares_within_0.3_eV_of_the_conduction_band_bottom_percent": {"Sr 4d": 19, "N 2p": 3, "the rest": 77}, "shares_of_the_highest_filled_state_percent": {"N 2p": 76, "Sr 4d": 20, "Br 4p": 1, "the rest": 3}, "shares_of_the_lowest_empty_state_percent": {"Sr 4d": 4, "the rest": 96}}, "structure": {"cell": {"a": 3.828, "c": 19.527}, "sites": [["Sr", "2c", 0, 0, 0.2402], ["Sr", "2d", "1/3", "2/3", 0.0693], ["Sr", "2d", "1/3", "2/3", 0.6212], ["N", "1a", 0, 0, 0], ["N", "2d", "1/3", "2/3", 0.3095], ["Br", "1b", 0, 0, 0.5], ["F", "2d", "1/3", "2/3", 0.8452]], "relaxed_in": "r²SCAN", "starting_structure": "a calculated one, made by putting other elements into a structure from the Materials Project or the Crystallography Open Database and relaxing it with the learned potential PET-OMat"}, "ground_state": {"method": "r²SCAN", "program": "our DFT code", "energy_above_hull_meV_per_atom": 6, "magnetic_order": "none"}, "notes_on_the_results": {"notes": ["The rest of the states lies in shells that aren't named, such as most elements' outer s, or in no orbital, as between the atoms. At the conduction-band bottom it is so large that the named shells are a poor description. Most metals' empty p shells aren't projected on, so their neighbours' counts and shares take in part of that weight."]}, "run_times": {"this_property": ["Our DFT code, r²SCAN single point with density of states, 2 runs (12 atoms, 192 k-points, 867-point k-mesh for the density of states): 13 to 14 s each on 16 vCPUs (AMD EPYC).", "Of these, the runs added for the analysis of the shells (methods run: r²SCAN) used 3.5 vCPU-minutes.", "Of these, the runs added for the analysis of the band edges (methods run: r²SCAN) used 3.7 vCPU-minutes.", "A calculation may also rest on runs that weren't added for it."]}}